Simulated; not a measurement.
{"material": "amorphous Ta₅₇Nb₄₃ oxide", "family": "optical oxide films and glasses", "design": {"base": "Ta", "second": "Nb", "second_percent": 43, "third": null, "third_percent": 0, "fourth": null, "fourth_percent": 0}, "nominal_atomic_percent": {"Nb": 12.29, "O": 71.43, "Ta": 16.29}, "method": "One cell of this glass, which learned potentials quenched from the melt and DFT then relaxed. One cell's values scatter about the glass's. Springs kept the hot anions from pairing. So fast a quench leaves more disorder than a real glass has, and the composition may really crystallise or unmix. VASP then calculated the cells in r²SCAN+rVV10 at one k-point, without spin. A cell counts as relaxed if no force is over 0.15 eV/Å. A learned potential proposes how the ions follow a strain or a field, and directions in which it slides are pinned. That can leave one cell's modulus a fifth too high. The moduli are Voigt's averages, an upper bound. Neighbours are counted within 1.32 times the cation's usual distance to its three nearest anions, and their means are over the cations. The mean bond length averages each kind of bond's median. The formation energy is from the elements' crystals and molecules, whose runs had their own cutoff and k-meshes, with no correction. The electrons' responses are plain r²SCAN's. The spectrum is of independent electrons on a finer mesh, with the empty bands raised by HSE06's shift. Tauc's line is fitted where α is 30,000 to 200,000 per cm, and no gap is given where it ends well below the cells' lowest transitions. The index is at 633 nm, from ε∞ in a finite field, with that spectrum's dispersion.", "check_against_measurements": {"summary": "Against measurements on dense films and bulk glasses of oxides and oxynitrides, this method's mean error, and its root-mean-square error in a change, were: density 1% low and 5% (45 cases); Young's modulus 18% low and 21% (29 cases); index 1% high and 3% (34 cases); dielectric constant κ 3% low and 37% (76 cases); Tauc gap 13% low and 23% (31 cases, and 1 with no value). Over amorphous materials of all sorts, they were 1% high and 2% for 50 bond lengths, and 1% high and 13% for 53 coordination numbers. No formation energy or thermal conductivity was compared.", "properties": {"density": {"bar": "met", "least_change_taken_as_resolved": "12%"}, "Young's modulus": {"bar": "missed, with an error in a change of 21% (23% among films), against a bar of 11% and 64% for predicting no change", "least_change_taken_as_resolved": "26%"}, "refractive index": {"bar": "missed, with an error in a change of 4.1% among films, against a bar of 3.5% and 19% for predicting no change", "least_change_taken_as_resolved": "7%"}, "dielectric constant κ": {"bar": "missed, with an error in a change of 37% (45% among films), against a bar of 15% and 90% for predicting no change", "least_change_taken_as_resolved": "57%"}, "Tauc gap": {"bar": "missed, with an error in a change of 23%, against a bar of 9% and 39% for predicting no change", "least_change_taken_as_resolved": "26%"}, "mean bond length": {"bar": "missed, with an error in a change of 2.7% among films, against a bar of 2% and 22% for predicting no change", "least_change_taken_as_resolved": "4%"}, "mean coordination number": {"bar": "missed, with an error in a change of 13% (15% among films), against a bar of 10% and 69% for predicting no change", "least_change_taken_as_resolved": "17%"}}}, "atoms_in_the_cell": {"Nb": 12, "O": 70, "Ta": 16}, "density_g_per_cm3": 5.76, "youngs_modulus_gpa": 67.742, "mean_coordination": 5.393, "mean_bond_length_angstrom": 1.938, "formation_energy_ev_per_atom": -2.929, "static_dielectric_constant": 20.657, "refractive_index": 2.084, "tauc_gap_ev": 4.343, "bulk_modulus_gpa": 43.724, "shear_modulus_gpa": 27.276, "electronic_dielectric_constant": 4.144, "hse06_gap_between_levels_at_gamma_ev": 4.46, "failures": [], "structure_from_the_learned_potential": {"cubic_cell_side_angstrom": 11.454, "positions_angstrom": {"Nb": [[7.379, 2.47, 2.623], [1.62, 9.222, 4.864], [9.706, 8.207, 10.933], [1.908, 2.909, 8.095], [7.701, 9.168, 7.439], [0.719, 3.607, 4.507], [4.976, 4.755, 11.064], [7.717, 5.801, 1.271], [10.789, 1.199, 2.214], [3.07, 5.866, 3.988], [2.522, 11.007, 1.603], [9.931, 6.054, 4.017]], "O": [[9.461, 1.599, 6.862], [10.371, 11.262, 3.487], [4.992, 2.742, 10.769], [4.714, 0.189, 5.789], [8.031, 5.686, 4.59], [6.841, 9.873, 0.581], [10.302, 5.241, 8.068], [0.904, 7.198, 7.949], [1.99, 2.37, 9.898], [2.997, 1.534, 0.788], [3.385, 0.422, 3.152], [4.289, 10.983, 0.404], [11.307, 9.405, 5.298], [2.318, 6.943, 10.825], [6.363, 8.216, 4.301], [8.417, 6.898, 11.283], [4.504, 2.571, 5.052], [2.94, 5.606, 5.951], [9.253, 2.38, 2.615], [3.214, 4.234, 0.493], [10.904, 7.068, 9.926], [8.318, 3.445, 8.024], [7.159, 1.351, 0.995], [8.6, 9.665, 5.677], [5.801, 9.36, 6.706], [6.226, 0.307, 10.465], [9.345, 8.43, 8.221], [2.652, 6.601, 2.271], [2.419, 4.109, 3.706], [4.897, 5.987, 4.091], [3.856, 7.54, 7.812], [2.364, 9.289, 0.829], [10.588, 8.488, 0.911], [5.249, 2.014, 2.248], [0.313, 1.981, 3.834], [9.608, 0.466, 0.883], [0.183, 5.358, 3.729], [4.675, 5.411, 9.395], [9.324, 5.536, 2.213], [6.848, 4.716, 11.33], [4.631, 8.649, 2.094], [0.367, 2.649, 1.318], [4.284, 10.345, 8.966], [2.098, 4.928, 8.534], [2.094, 7.49, 4.623], [9.065, 9.986, 10.5], [7.418, 7.403, 6.657], [7.753, 11.065, 7.677], [5.568, 5.567, 6.599], [4.813, 6.215, 0.739], [1.369, 3.311, 6.177], [6.752, 9.079, 9.195], [5.866, 10.812, 3.286], [7.008, 4.248, 2.427], [0.747, 4.587, 10.838], [6.144, 1.841, 7.642], [0.803, 0.11, 1.377], [2.776, 1.321, 7.484], [10.026, 7.831, 3.546], [6.881, 1.712, 4.217], [10.293, 4.033, 5.398], [10.293, 6.804, 5.844], [3.845, 3.553, 7.578], [8.282, 9.67, 2.841], [2.728, 9.847, 6.285], [6.992, 7.253, 2.039], [1.862, 9.995, 3.263], [8.583, 1.199, 9.808], [11.448, 2.814, 8.244], [4.581, 8.353, 10.872]], "Ta": [[6.432, 9.134, 2.6], [1.123, 6.067, 9.798], [10.557, 7.032, 7.642], [7.986, 1.459, 8.032], [5.107, 1.305, 0.44], [9.631, 9.647, 4.156], [10.004, 3.477, 7.21], [8.164, 0.007, 11.238], [1.84, 3.045, 0.205], [3.948, 5.57, 7.511], [5.552, 9.824, 10.455], [6.539, 6.565, 5.21], [4.977, 0.902, 3.985], [3.456, 7.681, 0.919], [4.492, 1.852, 6.755], [4.144, 9.336, 7.423]]}}, "structure_relaxed_by_dft": {"cubic_cell_side_angstrom": 11.393, "positions_angstrom": {"Nb": [[7.273, 2.423, 2.689], [1.534, 9.108, 4.785], [9.602, 8.179, 10.877], [1.887, 2.924, 8.134], [7.721, 9.176, 7.365], [0.668, 3.579, 4.491], [4.96, 4.739, 10.979], [7.616, 5.727, 1.222], [10.712, 1.203, 2.221], [3.062, 5.78, 3.966], [2.462, 10.89, 1.585], [9.825, 5.906, 3.988]], "O": [[9.558, 1.625, 6.81], [10.395, 11.145, 3.43], [4.945, 2.726, 10.747], [4.643, 0.122, 5.939], [7.949, 5.535, 4.584], [6.758, 9.822, 0.541], [10.556, 5.232, 8.069], [0.996, 7.273, 7.888], [2.122, 2.412, 9.929], [2.991, 1.524, 0.881], [3.33, 0.263, 3.193], [4.214, 10.908, 0.341], [11.168, 9.24, 5.284], [2.307, 6.837, 10.762], [6.346, 8.115, 4.256], [8.342, 6.824, 11.18], [4.398, 2.485, 5.063], [2.874, 5.533, 5.924], [9.153, 2.322, 2.693], [3.24, 4.244, 0.588], [10.846, 7.113, 9.85], [8.477, 3.51, 7.98], [7.073, 1.307, 1.049], [8.522, 9.679, 5.584], [5.909, 9.351, 6.537], [6.171, 0.33, 10.397], [9.372, 8.45, 8.106], [2.69, 6.523, 2.23], [2.395, 4.0, 3.745], [4.874, 5.907, 4.1], [3.898, 7.703, 7.514], [2.31, 9.193, 0.742], [10.45, 8.42, 0.95], [5.181, 1.902, 2.338], [0.289, 1.927, 3.889], [9.546, 0.517, 0.872], [0.144, 5.248, 3.575], [4.609, 5.466, 9.336], [9.201, 5.408, 2.156], [6.828, 4.609, 11.195], [4.595, 8.639, 2.038], [0.376, 2.672, 1.416], [4.306, 10.375, 8.802], [2.095, 4.95, 8.499], [2.073, 7.388, 4.569], [9.015, 9.969, 10.442], [7.472, 7.349, 6.628], [7.823, 11.073, 7.658], [5.504, 5.568, 6.62], [4.914, 6.197, 0.722], [1.056, 3.379, 6.31], [6.745, 9.067, 9.102], [5.821, 10.667, 3.418], [6.864, 4.183, 2.393], [0.74, 4.536, 10.834], [6.211, 1.933, 7.566], [0.783, 0.127, 1.318], [2.735, 1.356, 7.486], [9.796, 7.71, 3.543], [6.79, 1.666, 4.294], [10.174, 4.049, 5.295], [10.326, 6.669, 5.773], [3.825, 3.592, 7.55], [8.23, 9.714, 2.731], [2.632, 9.873, 6.101], [7.01, 7.238, 2.02], [1.708, 9.835, 3.147], [8.538, 1.272, 9.782], [0.011, 2.724, 8.445], [4.527, 8.292, 10.725]], "Ta": [[6.417, 9.049, 2.566], [1.048, 6.008, 9.757], [10.608, 7.048, 7.55], [8.043, 1.539, 7.972], [5.046, 1.277, 0.473], [9.555, 9.562, 4.076], [10.164, 3.462, 7.169], [8.094, 0.044, 11.174], [1.862, 3.061, 0.295], [3.861, 5.74, 7.492], [5.495, 9.781, 10.333], [6.521, 6.504, 5.241], [4.905, 0.798, 4.046], [3.447, 7.633, 0.877], [4.475, 1.925, 6.81], [4.205, 9.563, 7.144]]}}, "run_times": ["melt and quench on the learned potential PET-MAD-S 1.6 (with VASP's single points, to correct its pressure), 3 runs (98 atoms): 5,675 to 9,633 s each on 4 vCPUs (AMD EPYC).", "r²SCAN+rVV10 relaxation in VASP, 6 runs (98 atoms): 433 to 1,427 s each on 16 vCPUs (AMD EPYC, Intel Xeon).", "r²SCAN response to a field in VASP, 4 runs (98 atoms): 1,511 to 3,569 s each on 16 vCPUs (AMD EPYC, Intel Xeon).", "r²SCAN response to a field in VASP (again, by damped steps, as the Born charges had missed their sum rule), 2 runs (98 atoms): 3,010 to 7,017 s each on 16 vCPUs (AMD EPYC, Intel Xeon).", "r²SCAN+rVV10 force constants in VASP, 4 runs (98 atoms): 522 to 755 s each on 16 vCPUs (AMD EPYC, Intel Xeon).", "r²SCAN+rVV10 elastic constants in VASP, 6 runs (98 atoms): 899 to 1,463 s each on 16 vCPUs (AMD EPYC, Intel Xeon).", "HSE06 levels in VASP, 4 runs (98 atoms): 209 to 426 s each on 16 vCPUs (AMD EPYC, Intel Xeon).", "r²SCAN optical spectrum in VASP, 4 runs (98 atoms): 503 to 1,231 s each on 16 vCPUs (AMD EPYC, Intel Xeon).", "melt and quench on the learned potential PET-MAD-S 1.6, 3 runs (98 atoms): 8,125 to 10,199 s each on 4 vCPUs (AMD EPYC)."]}